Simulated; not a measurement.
{"formula": "Cr5NiIr6", "space_group": "Immm", "property": "electric field gradients and quadrupole couplings", "method": {"name": "r²SCAN", "program": "our DFT code", "known_error": "These runs use our DFT code's usual PAW data, as the ground state did."}, "notes": ["The gradients are for atoms at rest. Vzz is the tensor's principal value of largest size. A coupling is the size of eQVzz/h, for the isotope's tabulated quadrupole moment Q (Stone, IAEA, INDC(NDS)-0833, 2021). A site's number counts its element's sites in the structure's order.", "Spin–orbit coupling is left out, which can move the gradients at and beside Ir. In our tests it moved some heavy elements' by next to nothing, and Bi's in Bi₂Se₃ by over half.", "The gradients are those of the magnetic state, whose order, uneven filling of the orbitals or slight distortion can give a site a gradient or an asymmetry that the structure's symmetry forbids. Where it makes a site's atoms differ, the largest is given. An NQR line leaves out the hyperfine field of that order, which would split it.", "The remaining notes are on the crystal's structure and ground state.", "r²SCAN puts the magnetic metals Cr, Fe and Co too low in energy beside many of their compounds, so one that has been made can seem unstable, most of all where that element is among its competing phases.", "r²SCAN can give a metal moments that are too large, or that the real one lacks, and can choose the wrong order.", "r²SCAN's large moments on Cr made several metals' volumes over 5% too large in our tests."], "caution": "Some of these results are doubtful; see the notes after them.", "structure": {"cell": {"a": 3.82, "b": 7.346, "c": 11.445}, "sites": [["Cr", "2a", 0, 0, 0], ["Cr", "4i", 0, 0, 0.3317], ["Cr", "4j", 0.5, 0, 0.1626], ["Ni", "2d", 0.5, 0, 0.5], ["Ir", "4h", 0, 0.2419, 0.5], ["Ir", "8l", 0, 0.2554, 0.165]], "relaxed_in": "r²SCAN", "starting_structure": "a calculated one from the Alexandria database"}, "values": {"sites": {"Cr1": {"Vzz_1e21_V_per_m2": 0.95, "asymmetry": 0.92, "isotope": "53Cr", "quadrupole_coupling_size_MHz": 3.46, "highest_NQR_line_MHz": 1.96}, "Cr2": {"Vzz_1e21_V_per_m2": -1.49, "asymmetry": 0.03, "isotope": "53Cr", "quadrupole_coupling_size_MHz": 5.4, "highest_NQR_line_MHz": 2.7}, "Cr3": {"Vzz_1e21_V_per_m2": -0.98, "asymmetry": 0.28, "isotope": "53Cr", "quadrupole_coupling_size_MHz": 3.57, "highest_NQR_line_MHz": 1.81}, "Ni": {"Vzz_1e21_V_per_m2": -0.91, "asymmetry": 0.31, "isotope": "61Ni", "quadrupole_coupling_size_MHz": 3.56, "highest_NQR_line_MHz": 1.81}, "Ir1": {"Vzz_1e21_V_per_m2": 8.45, "asymmetry": 0.75, "Vzz_axis": "along b", "isotope": "191Ir", "quadrupole_coupling_size_MHz": 167, "highest_NQR_line_MHz": 90.9}, "Ir2": {"Vzz_1e21_V_per_m2": 9.0, "asymmetry": 0.32, "Vzz_axis": "along b", "isotope": "191Ir", "quadrupole_coupling_size_MHz": 178, "highest_NQR_line_MHz": 90.3}}}, "ground_state": {"method": "r²SCAN", "program": "our DFT code", "energy_above_hull_meV_per_atom": 14, "magnetic_order": "antiferromagnetic"}, "notes_on_the_results": {"notes": ["By Löwdin's projections in our DFT code, Ir1's d orbitals hold 7.96 electrons, and dxy + dx²−y² − (dxz + dyz)/2 − dz² is −0.08, with z along the axis of Vzz; Ir2's d orbitals hold 7.96 electrons, and dxy + dx²−y² − (dxz + dyz)/2 − dz² is −0.08, with z along the axis of Vzz. These counts move charge from anions to cations, so they compare only between sites with like neighbours, and to about 0.03 electron. A positive imbalance makes Vzz more positive, but uneven p orbitals, which aren't counted, often outweigh it.", "The gradient at Ir1 and Ir2 is less sure than the known error says.", "The gradient at Ni is less sure than the known error says. In our repeats of gradients over 0.3 × 10²¹ V/m² that passed our other checks, our DFT code's and VASP's sizes differed by over a quarter at 17 of 48 sites of Ni, against 4% of the sites of most other elements.", "At Cr1, Cr2, Cr3 and Ni, a coarser mesh of k-points may change the gradient by up to a quarter, or by 0.04 × 10²¹ V/m² where it is small.", "Where the asymmetry is near 1, Vzz's sign and axis say little."]}, "run_times": {"this_property": ["Our DFT code, r²SCAN single point with electric field gradients (24 atoms, 576 k-points, spin-polarised): 96 s on 16 vCPUs (Intel Xeon).", "Our DFT code, r²SCAN single point with electric field gradients on a coarser k-mesh as a check (24 atoms, 270 k-points, spin-polarised): 2.5 min on 16 vCPUs (Intel Xeon).", "Our DFT code, r²SCAN single point (24 atoms, 270 k-points, spin-polarised): 65 s on 16 vCPUs (AMD EPYC).", "Together these used 84 vCPU-minutes."]}}